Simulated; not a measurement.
{"material": "amorphous Ge₄₀As₁₃S₂₄Se₂₃", "family": "selector and phase-change alloys", "design": {"base": "Ge", "second": "S", "second_percent": 24, "third": "As", "third_percent": 13, "fourth": "Se", "fourth_percent": 23}, "nominal_atomic_percent": {"As": 13.0, "Ge": 40.0, "S": 24.0, "Se": 23.0}, "method": "A learned potential (a NEP) cooled 6 melts of about 99 atoms (starting temperature 1200 K) at 0.7 K/ps, under 0.3 GPa, and another, PET-MAD, annealed them. r²SCAN+rVV10 then relaxed each glass's atoms and volume at 0 K. The melts were cooled under a load, which was chosen to bring six trial glasses near their measured densities. So fast a quench leaves more disorder than a real glass has, and the composition may really crystallise or unmix. VASP then calculated the cells in r²SCAN+rVV10 at one k-point, without spin. A cell counts as relaxed if no force is over 0.15 eV/Å. A learned potential proposes how the ions follow a strain or a field, and directions in which it slides are pinned. That can leave one cell's modulus a fifth too high. The moduli are Voigt's averages, an upper bound. Neighbours are counted within 0.4 Å of the sum of their covalent radii but not across four-membered rings, and their means are over the atoms. The mean bond length averages each kind of bond's median. The formation energy is from the elements' crystals and molecules, whose runs had their own cutoff and k-meshes, with no correction. The electrons' responses are plain r²SCAN's. The spectrum is of independent electrons on a finer mesh, with the empty bands raised by HSE06's shift. Tauc's line is fitted where α is 100,000 to 400,000 per cm. The index is at 1550 nm, from that spectrum alone. The index leaves out the defects' absorption, below the Tauc gap or under 0.25 eV in r²SCAN. A nearly gapless cell's index can be a fifth from the others'.", "check_against_measurements": {"summary": "Against measurements on chalcogenide films and glasses, this method's mean error, and its root-mean-square error in a change, were: density 3% low and 4% (32 cases, and 1 with no value); Young's modulus 14% low and 20% (32 cases); index 7% high and 11% (18 cases); dielectric constant κ 4% high and 24% (8 cases, and 2 with no value); Tauc gap 22% low and 29% (27 cases). Over amorphous materials of all sorts, they were 1% high and 2% for 50 bond lengths, and 1% high and 13% for 53 coordination numbers. Between like materials the Tauc gap did no better than predicting no change. There were too few cases to judge dielectric constant κ. No formation energy or thermal conductivity was compared.", "properties": {"density": {"bar": "met", "least_change_taken_as_resolved": "10%"}, "Young's modulus": {"bar": "missed, with an error in a change of 20%, against a bar of 13% and 44% for predicting no change", "least_change_taken_as_resolved": "22%"}, "refractive index": {"bar": "missed, with an error in a change of 11%, against a bar of 3.5% and 22% for predicting no change", "least_change_taken_as_resolved": "13%"}, "mean bond length": {"bar": "missed, with an error in a change of 2.7% among films, against a bar of 2% and 22% for predicting no change", "least_change_taken_as_resolved": "4%"}, "mean coordination number": {"bar": "missed, with an error in a change of 13% (15% among films), against a bar of 10% and 69% for predicting no change", "least_change_taken_as_resolved": "17%"}}, "failed": {"Tauc gap, between like materials": "an error in a change of 29%, against a bar of 9% and 24% for predicting no change"}}, "remarks": ["Tauc's line is fitted to the cells' mean r²SCAN spectrum of independent electrons, raised by that much, where α is 100,000 to 400,000 cm⁻¹."], "density_g_per_cm3": {"mean": 4.133, "standard_error": 0.024, "cells": 6}, "youngs_modulus_gpa": {"mean": 27.696, "standard_error": 1.746, "cells": 6}, "refractive_index": {"mean": 3.011, "standard_error": 0.042, "cells": 4}, "static_dielectric_constant": {"mean": 13.507, "standard_error": 0.47, "cells": 4}, "tauc_gap_ev": {"mean": 1.183, "standard_error": 0.056, "cells": 4}, "mean_coordination": {"mean": 2.896, "standard_error": 0.009, "cells": 6}, "mean_bond_length_angstrom": {"mean": 2.387, "standard_error": 0.005, "cells": 6}, "formation_energy_ev_per_atom": {"mean": -0.13, "standard_error": 0.004, "cells": 6}, "reuss_lower_bound_on_youngs_modulus_gpa": 24.15, "neighbours": {"As": {"As": {"number": 1.051, "median_distance_angstrom": 2.48}, "Ge": {"number": 1.654, "median_distance_angstrom": 2.485}, "S": {"number": 0.154, "median_distance_angstrom": 2.266}, "Se": {"number": 0.205, "median_distance_angstrom": 2.415}}, "Ge": {"As": {"number": 0.542, "median_distance_angstrom": 2.485}, "Ge": {"number": 0.546, "median_distance_angstrom": 2.539}, "S": {"number": 1.315, "median_distance_angstrom": 2.282}, "Se": {"number": 1.206, "median_distance_angstrom": 2.413}}, "S": {"As": {"number": 0.084, "median_distance_angstrom": 2.266}, "Ge": {"number": 2.189, "median_distance_angstrom": 2.282}}, "Se": {"As": {"number": 0.117, "median_distance_angstrom": 2.415}, "Ge": {"number": 2.095, "median_distance_angstrom": 2.413}}}, "spectrum": {"note": "Near and below the gap it includes the defect states that so fast a quench leaves.", "photon_energy_ev": [0.2, 0.7, 1.2, 1.7, 2.2, 2.7, 3.2, 3.7, 4.2], "epsilon_2": [0.0, 0.113, 0.756, 1.798, 4.0, 5.699, 7.337, 8.618, 9.928]}, "notes_on_the_results": {"remarks": ["HSE06's highest filled and lowest empty levels at Γ, which may be a defect's, lie 1.37, 1.17, 1.43, 0.85 eV apart in the cells. It puts the six levels on each side of the gap 0.43 eV further apart, on average, than r²SCAN does.", "The cells' own indices are 3.047, 3.026, 2.887, 3.079, and those cells' mean density is 4.143 g/cm³."]}, "run_times": ["melt and quench on a learned NEP in LAMMPS, and an anneal on PET-MAD-S 1.6, 6 runs (95 to 101 atoms): 1,021 to 1,389 s each on 4 vCPUs (AMD EPYC).", "r²SCAN+rVV10 relaxation in VASP, 6 runs (95 to 101 atoms): 369 to 1,253 s each on 16 vCPUs (AMD EPYC, Intel Xeon).", "r²SCAN response to a field in VASP, 4 runs (95 to 101 atoms): 1,661 to 2,906 s each on 16 vCPUs (AMD EPYC).", "r²SCAN+rVV10 force constants in VASP, 4 runs (95 to 101 atoms): 518 to 826 s each on 16 vCPUs (AMD EPYC).", "r²SCAN+rVV10 elastic constants in VASP, 6 runs (95 to 101 atoms): 789 to 1,938 s each on 16 vCPUs (AMD EPYC).", "HSE06 levels in VASP, 4 runs (95 to 101 atoms): 177 to 465 s each on 16 vCPUs (AMD EPYC).", "r²SCAN optical spectrum in VASP, 4 runs (95 to 101 atoms): 468 to 664 s each on 16 vCPUs (AMD EPYC)."]}